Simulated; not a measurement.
{"formula": "K3AgF6", "space_group": "P2_1/c", "property": "magnetic ordering temperature, exchange couplings and magnons", "method": {"name": "r²SCAN fit to collinear orders' energies, with a classical Monte Carlo", "program": "The DFT code and UppASD 6.0.2", "known_error": "Our tests had too few crystals with such spins to give its error."}, "notes": ["These values belong to the calculated collinear order, which may well not be the real one, and another order would have others.", "The couplings are from the energies of collinear orders, with the relaxed crystal held. 17 runs were made, in cells of up to 40 atoms. The k-meshes have 16 to 36 points.", "The model leaves out anisotropy, which can hold a collinear order against a small gain.", "The Curie–Weiss temperature is much rougher than an ordering temperature, and can have the wrong sign where couplings compete.", "A coupling's neighbours are the number of such pairs that an atom of its first site has, on average.", "With the same couplings, quantum spins S would have mean-field and Curie–Weiss temperatures (S + 1)/S times as large as these classical ones.", "The remaining notes are on the crystal's structure and ground state.", "r²SCAN can choose the wrong magnetic order, or give one to a crystal that really has none."], "caution": "Some of these results are doubtful; see the notes after them.", "structure": {"cell": {"a": 6.149, "b": 6.458, "c": 10.684, "beta": 124.81}, "sites": [["K", "2a", 0, 0, 0], ["K", "4e", 0.2281, 0.0594, 0.7474], ["Ag", "2d", 0.5, 0, 0.5], ["F", "4e", 0.1785, 0.1773, 0.4514], ["F", "4e", 0.2645, 0.7347, 0.4334], ["F", "4e", 0.3879, 0.0495, 0.2786]], "relaxed_in": "r²SCAN", "starting_structure": "a calculated one from the Alexandria database"}, "values": {"curie_temperature_K": null, "mean_field_temperature_K": null, "curie_weiss_temperature_K": -1.2, "model_keeps_the_order": false, "magnon_bandwidth_meV": null, "mean_spins_with_what_they_induce_μB": {"Ag": 2.0}, "chief_couplings": [{"pair": "Ag–Ag", "distance_Å": 6.15, "neighbours": 2, "J_meV": 0.02}, {"pair": "Ag–Ag", "distance_Å": 6.24, "neighbours": 4, "J_meV": 0.04}, {"pair": "Ag–Ag", "distance_Å": 6.27, "neighbours": 4, "J_meV": 0.05}, {"pair": "Ag–Ag", "distance_Å": 6.46, "neighbours": 2, "J_meV": 0.01}, {"pair": "Ag–Ag", "distance_Å": 8.77, "neighbours": 2, "J_meV": -0.1}, {"pair": "Ag–Ag", "distance_Å": 8.92, "neighbours": 2, "J_meV": -0.27}]}, "ground_state": {"method": "r²SCAN", "program": "dft", "energy_above_hull_meV_per_atom": 0, "magnetic_order": "ferromagnetic", "kind_of_order_is_decided_in_this_method": false}, "notes_on_the_results": {"notes": ["They are fitted to E = −Σ J e·e over pairs of unit vectors, so a positive J favours parallel spins. There are 6 couplings, out to 8.9 Å, which take in those of longer bonds. The fit has no separate term for one bond within that reach, at 8.92 Å, so its coupling is either missing or taken in by others. The fit misses the energies by 0.00 meV per spin, where those energies span 0.88 meV per spin. Divalent silver is like divalent copper, for which KCuF₃ came out over four times too warm, and it has hardly been tested here. One of the orders lies 0.54 meV per spin below the calculated order.", "All of one atom's couplings add up to: Ag −0.32 meV.", "Cooled in UppASD, the model ends in a spiral or canted state, 0.54 meV per spin below this order. In that state the Ag–Ag pairs at 8.77 Å that are parallel in this order have a mean cosine of −1.00, and the Ag–Ag pairs at 8.92 Å that are parallel in this order have a mean cosine of −1.00.", "In a classical Monte Carlo (UppASD) the cooled state orders at 1.7 K, against 3.0 K in mean field. Since that state isn't the collinear order that was calculated, neither of its temperatures is given as a value. The order's stiffness depends on distant couplings, which stand in for all longer ones, so the Monte Carlo's figure is rough.", "The remaining notes are on the crystal's structure and ground state.", "The magnetic order is undecided, since the lowest states are too close to rank with confidence.", "The gap depends on the order: in r²SCAN and on the same k-points, another state, with opposed spins and no net moment, has a gap that is 0.11 eV wider.", "Without a U, the gap in r²SCAN of a compound with moments on an open d shell can be several times too narrow."]}, "run_times": {"this_property": ["r²SCAN single point, 16 runs (spin-polarised): from 12 s (40 atoms, 16 k-points) to 44 s (40 atoms, 18 k-points) on 16 vCPUs (Intel Xeon), summing to 6.2 min.", "r²SCAN single point (20 atoms, 36 k-points, spin-polarised): 30 s on 4 vCPUs (Intel Xeon).", "UppASD, classical Heisenberg Monte Carlo temperature scan with the model's ground state (2 spins and 16 couplings per cell, supercells of some thousands of spins): 24 s on 16 vCPUs (AMD EPYC).", "Together these used 1.8 vCPU-hours."]}}